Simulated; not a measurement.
{"formula": "InHTe", "space_group": "C2/m", "property": "band gap under pressure", "method": {"name": "r²SCAN+rVV10, from cells of slightly less and more volume with the shape and atoms relaxed, at 0 K", "program": "dft", "known_error": "In our tests of r²SCAN on nine mostly stiff crystals without moments, the gap's dE/d ln V was on average 1.0 eV from the measured one and its dE/dP 7 meV per GPa, though a soft crystal's error per GPa can be many times that."}, "notes": ["Its molecules, chains or layers are only weakly bound to one another, so the modulus, and any slope per GPa, is rough.", "The slopes leave out spin–orbit coupling, which can change them.", "The remaining notes are on the crystal's structure and ground state.", "The gap in r²SCAN+rVV10 is typically 20 to 30% too narrow, by our tests.", "With spin–orbit coupling a gap in r²SCAN+rVV10 is usually too narrow, so it needn't be nearer the real one than the gap without."], "caution": "Some of these results are doubtful; see the notes after them.", "values": {"gap_slope_with_pressure_meV_per_GPa": -381, "gap_slope_with_log_volume_eV": 2.05, "least_direct_gap_slope_with_log_volume_eV": -0.47, "hydrostatic_bulk_modulus_GPa": 5.4}, "structure": {"cell": {"a": 7.478, "b": 4.318, "c": 10.751, "beta": 90.64}, "sites": [["In", "4i", 0.0015, 1, 0.129], ["H", "4i", 0.0491, 1, 0.5064], ["Te", "4i", 0.3297, 1, 0.7432]], "relaxed_in": "r²SCAN+rVV10", "starting_structure": "a calculated one from the Open Quantum Materials Database"}, "ground_state": {"method": "r²SCAN+rVV10", "program": "dft", "energy_above_hull_meV_per_atom": 21, "band_gap_eV": 1.56, "band_gap_with_spin_orbit_eV": 1.42, "magnetic_order": "none"}, "notes_on_the_results": {"notes": ["With 2% less and more volume (steps of 0.02 in ln V), and the shape and atoms relaxed, the pressure changes by +0.12 and −0.10 GPa, which is a bulk modulus of 5.4 GPa. Each 1% of volume changes a by 0.04%, b by 0.04% and c by 0.92%, and the angles too.", "The r²SCAN+rVV10 gap changes by −41 meV when squeezed and by +41 meV when stretched, so dE/d ln V is 2.05 eV and dE/dP is −380.7 meV per GPa.", "The least direct gap changes by +12 meV when squeezed and by −7 meV when stretched, so its dE/d ln V is −0.47 eV and its dE/dP is 88.1 meV per GPa. The two sides differ, so that slope is rough.", "Its elastic constants didn't settle whether the structure is mechanically stable, and these results are for it with its symmetry kept.", "A slope of under 1 eV in the volume is within the method's error, so even its sign is unsure.", "The remaining notes are on the crystal's structure and ground state.", "The crystal's relaxation began in space group P-1 with 6 atoms in the primitive cell, and ended within 0.03 Å of the higher symmetry of space group C2/m."]}, "run_times": {"this_property": ["r²SCAN+rVV10 relaxation in a fixed cell, 11 runs (6 atoms, 252 k-points): from 12 s (3 steps) to 37 s (4 steps) on 16 vCPUs, summing to 4.1 min.", "r²SCAN+rVV10 single point with band energies, 3 runs (6 atoms, 60 k-points, bands at 102 k-points): 17 s each on 4 vCPUs (Intel Xeon), summing to 51 s.", "Together these used 69 vCPU-minutes."]}}